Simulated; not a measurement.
{"formula": "AgCuGa2Te2Se2", "space_group": "C2", "property": "Seebeck coefficient against doping and temperature", "of": {"carriers": "electrons"}, "method": {"name": "Boltzmann equation at a constant relaxation time, on HSE06's bands with spin–orbit coupling, as our own script fitted them to its levels and r²SCAN's", "program": "The DFT code and BoltzTraP2 26.3.1", "known_error": "In our tests on 16 doped crystals with gaps under 1 eV in r²SCAN, it missed 66 measured coefficients by 20 μV/K in the median, and nine in ten by under 70."}, "notes": ["BoltzTraP2 interpolated the bands from 320 k-points that symmetry leaves distinct, and misses further points near the edges by about 1 meV.", "Each mass is that of one parabolic band with as many electrons and the same conductivity or Seebeck coefficient.", "The values without an axis are for grains of all orientations side by side. In so low a symmetry the axes are the conductivity's principal ones, which are found anew at each doping and temperature.", "While one sign of carrier conducts, the coefficient depends on how the relaxation time changes with energy, and not on its length. The second set of values has scattering in proportion to the density of states, which in doped crystals missed measurements by more, nearly always falling short, and sometimes had the wrong sign.", "Doping only moves the Fermi level in the static crystal's bands, which is crude at 10²¹ per cm³. Phonon drag and polarons are left out, and whether the crystal can be so doped or so heated isn't calculated.", "The remaining notes are on the crystal's structure and ground state.", "r²SCAN+rVV10 puts Cu's and Ag's filled d levels too high, so such a compound's gap is typically 0.6 to 1.1 eV too narrow, and can close.", "With spin–orbit coupling a gap in r²SCAN+rVV10 is usually too narrow, so it needn't be nearer the real one than the gap without."], "caution": "Some of these results are doubtful; see the notes after them.", "structure": {"cell": {"a": 8.38, "b": 11.56, "c": 5.911, "beta": 134.21}, "sites": [["Ag", "2a", 0, 0, 0], ["Cu", "2b", 0, 0.7792, 0.5], ["Ga", "2a", 0, 0.5096, 0], ["Ga", "2b", 0, 0.2717, 0.5], ["Te", "4c", 0.2378, 0.6477, 0.9853], ["Se", "4c", 0.2315, 0.3855, 0.466]], "relaxed_in": "r²SCAN+rVV10", "starting_structure": "a calculated one from the Materials Project"}, "values": {"net_doping_per_cm3": [1e+18, 1e+19, 1e+20, 1e+21], "seebeck_coefficient_microvolt_per_K": {"300 K": [-219, -75, -36, null], "600 K": [-310, -138, -69, null], "900 K": [-376, -196, -103, null]}, "seebeck_coefficient_with_scattering_by_density_of_states_microvolt_per_K": {"300 K": [-166, -40, 14, null], "600 K": [-249, -80, 19, null], "900 K": [-301, -118, 9, null]}, "seebeck_coefficient_by_axis_microvolt_per_K": {"best conducting": {"300 K": [-219, -74, -41, null], "600 K": [-310, -138, -77, null], "900 K": [-377, -198, -114, null]}, "second": {"300 K": [-218, -75, -34, null], "600 K": [-310, -137, -65, null], "900 K": [-375, -194, -96, null]}, "third": {"300 K": [-219, -75, -33, null], "600 K": [-311, -138, -64, null], "900 K": [-377, -196, -97, null]}}, "conductivity_over_relaxation_time_1e18_per_ohm_m_s": {"300 K": [0.23, 2.0, 12, null], "600 K": [0.21, 1.9, 12, null], "900 K": [0.18, 1.7, 11, null]}, "conductivity_over_relaxation_time_by_axis_1e18_per_ohm_m_s": {"best conducting": {"300 K": [0.24, 2.1, 13, null], "600 K": [0.22, 2.0, 13, null], "900 K": [0.19, 1.8, 12, null]}, "second": {"300 K": [0.23, 2.1, 12, null], "600 K": [0.21, 1.9, 11, null], "900 K": [0.18, 1.7, 11, null]}, "third": {"300 K": [0.21, 1.9, 11, null], "600 K": [0.19, 1.7, 10, null], "900 K": [0.17, 1.5, 9.7, null]}}, "undoped_seebeck_coefficient_microvolt_per_K": {"600 K": -590, "900 K": -398}, "undoped_seebeck_coefficient_with_scattering_by_density_of_states_microvolt_per_K": {"600 K": -895, "900 K": -600}, "undoped_seebeck_coefficient_by_axis_microvolt_per_K": {"best conducting": {"600 K": -482, "900 K": -336}, "second": {"600 K": -630, "900 K": -422}, "third": {"600 K": -679, "900 K": -448}}, "undoped_conductivity_over_relaxation_time_1e18_per_ohm_m_s": {"600 K": 8.3e-05, "900 K": 0.0052}, "undoped_conductivity_over_relaxation_time_by_axis_1e18_per_ohm_m_s": {"best conducting": {"600 K": 9.2e-05, "900 K": 0.0057}, "second": {"600 K": 8.3e-05, "900 K": 0.0052}, "third": {"600 K": 7.4e-05, "900 K": 0.0047}}, "undoped_carriers_of_each_sign_per_cm3": {"600 K": 320000000000000.0, "900 K": 2.3e+16}, "fermi_level_above_the_conduction_band_bottom_eV": {"300 K": [0.01, 0.13, 0.44, null], "600 K": [-0.05, 0.11, 0.42, null], "900 K": [-0.14, 0.07, 0.39, null]}, "conductivity_mass_in_electron_masses": {"300 K": [0.12, 0.14, 0.24, null], "600 K": [0.14, 0.15, 0.25, null], "900 K": [0.16, 0.17, 0.26, null]}, "seebeck_mass_in_electron_masses": {"300 K": [0.11, 0.12, 0.26, null], "600 K": [0.12, 0.13, 0.26, null], "900 K": [0.13, 0.14, 0.27, null]}, "highest_power_factor_over_relaxation_time_1e10_W_per_m_K2_s": {"300 K": 1.8, "600 K": 6.6, "900 K": 15}, "doping_at_that_power_factor_per_cm3": {"300 K": 2e+20, "600 K": 2e+20, "900 K": 2e+20}, "seebeck_coefficient_at_that_power_factor_microvolt_per_K": {"300 K": -33, "600 K": -63, "900 K": -90}, "with_a_coefficient_of_at_least_100_microvolt_per_K": {"highest_power_factor_over_relaxation_time_1e10_W_per_m_K2_s": {"300 K": 1.3, "600 K": 3.5, "900 K": 12}, "doping_at_that_power_factor_per_cm3": {"300 K": 3e+18, "600 K": 1e+19, "900 K": 1e+20}, "seebeck_coefficient_at_that_power_factor_microvolt_per_K": {"300 K": -132, "600 K": -133, "900 K": -100}}, "gap_of_these_bands_eV": 1.07}, "ground_state": {"method": "r²SCAN+rVV10", "program": "dft", "energy_above_hull_meV_per_atom": 34, "magnetic_order": "none"}, "notes_on_the_results": {"notes": ["The bands are r²SCAN's, corrected by a fit to HSE06's own levels at 39 k-points. Near the edges the fit misses a point that is left out of it by about 7 meV, on average.", "The bands have a gap of 1.07 eV, against a gap of 0.50 eV in r²SCAN with spin–orbit coupling.", "Within 0.3 eV of their bottom, the conduction bands have minima at Γ (one valley).", "The undoped values hang on the gap, and the coefficient above all on the assumption that electrons and holes have the same relaxation time. At 600 and 900 K they hold only for a perfect crystal, since a real one's defects can outnumber so few carriers. At 600 K the coefficient can be tens of μV/K off, since the sums count no state over 18 kT from the Fermi level. At 300 K the gap is too wide for the sums to give them.", "A null Seebeck coefficient at one doping is where the Fermi level would lie over 0.5 eV beyond the gap, which wasn't calculated.", "The highest power factor is sought among the dopings of 10¹⁷ to 10²¹ per cm³ that give the coefficient the carriers' own sign, and leave the Fermi level within 0.5 eV of the gap. At 300, 600 and 900 K it is still rising at one of those limits. At 300, 600 and 900 K its coefficient is under 100 μV/K in size, so the carriers' own conduction of heat would leave a poor thermoelectric."]}, "run_times": {"this_property": ["r²SCAN single point, 2 runs (8 atoms): 11 s (48 k-points) and 45 s (200 k-points) on 4 vCPUs (Intel Xeon).", "r²SCAN single point with band energies, 2 runs (8 atoms, 120 k-points): 23 s (bands at 5 k-points) and 39 s (bands at 180 k-points) on 4 vCPUs.", "r²SCAN+SOC single point with band energies, 7 runs (8 atoms, 96 k-points): from 21 s (bands at 8 k-points) to 66 s (bands at 100 k-points) on 16 vCPUs (AMD EPYC), summing to 4.8 min.", "Gaussian-process model of a hybrid's correction to the bands, 3 runs: 1 to 2 s each on 4 vCPUs (AMD EPYC), summing to 5 s.", "HSE06+SOC single point with band energies, 2 runs (8 atoms, 16 k-points, light settings): 3.0 min (bands at 13 k-points) and 3.7 min (bands at 18 k-points) on 16 vCPUs (AMD EPYC).", "BoltzTraP2, band interpolation and Boltzmann transport (8 atoms, 10 bands, 320 irreducible k-points): 16 s on 4 vCPUs (AMD EPYC).", "BoltzTraP2, band interpolation and search for valleys (8 atoms, 10 bands, 320 irreducible k-points): 14 s on 4 vCPUs (AMD EPYC).", "Together these used 3.2 vCPU-hours."]}}